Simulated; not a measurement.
{"what": "The passage of one Co atom through graphene with a six-atom hole (one ring) whose 6 rim atoms are replaced by N.", "series": ["Metals through graphene with a six-atom hole (one ring) whose 6 rim atoms are replaced by N (the metal changes)", "Co through openings in graphene (the opening changes)"], "method": "Plane-wave PAW DFT in our DFT code, with a smooth cutoff about 510 eV, Gaussian smearing of 0.05 eV, a dipole correction and a search for lower electronic states at each minimum and top. Structures, and every value that names no other method, are from r²SCAN+rVV10 on a shifted 2×2 k-mesh, at its own lattice constant. The values of HSE06+rVV10, rev-vdW-DF2, RPBE are single points at those structures, and not their own minima or saddles. HSE06's rVV10 has our DFT code's own fitted damping. RPBE has no dispersion. Each value under energies includes the change that r²SCAN+rVV10 gave on a shifted 4×4 k-mesh. The periodic cell is neutral, with one guest, and the sheet free-standing, with no substrate, metal film or field. Energies are static, with no zero-point or thermal terms, and with collinear spin and no spin–orbit coupling.", "search": "The learned potential PET-MAD-S 1.6 proposed the structures: it dropped the atom on up to ten spots of each face (or of one, where they're alike) and put it at 16 random places in the sheet, all within 3.4 Å of the defect's middle. The minima and tops given here were then relaxed in r²SCAN+rVV10, with every atom free and the cell fixed, the tops by a climbing elastic band. The atom was also dropped into the widest channel in r²SCAN+rVV10 itself. The path is the lowest over all those hops, which may be joined through copies by symmetry. Hops that looked far lower than the highest weren't climbed. No path was tried on which the atom stays behind in place of one of the sheet's, so a lower route may exist. The landings and the path were chosen on the coarser k-mesh. In choosing the deepest minimum, one more within 0.15 eV of the lowest was also compared on the finer one.", "lab_check": "The barriers are unchecked, as we found no measured one for a metal's passage through a known opening. Against related measurements, mostly on supported sheets or bulk crystals, r²SCAN+rVV10 missed two of our marks. Taking a top under the free atom's energy plus 0.3 eV as passable, it gave 4 of 5 reported outcomes (3 of them inferred with DFT's help), but not the only one that was blocked, Au at bilayer silica. For K on graphene it gave a binding 46% (0.46 eV) stronger, and a height just over 7% lower, than those on graphite, against marks of 25% and 7%. It met our marks on 6 bond lengths in graphene's holes (1.2% off on average; 4 are EXAFS fits of N-doped carbon powders) and on adatoms' sites and magnetism (5 of 6 right, but not Co's site).", "known_errors": "The search can miss a lower path or minimum. A second one, with other random starts and twice the effort, moved 5 of 58 random cases' barriers by over 0.1 eV: one down by 0.4 eV (53%), and four up by 8 to 14%. Another learned potential led DFT to a barrier over 0.1 eV lower in 2 of 27 (by 4 to 5%), and to such a deeper minimum in 1 of 28 (by 7% of its binding). Cells about twice as large moved 10 barriers by 0.05 eV on average (1.5% of their mean, but 45% of the smallest), and their binding energies by up to 7%, though the cases that depend most on the k-mesh weren't among them. In 4 cases VASP, on the same structures, differed by up to 0.02 eV in the barrier (at most 8%) and up to 0.13 eV in the binding energy (29% of that one).", "definitions": "A minimum counts if the guest has pulled none of the sheet's atoms from its place and lies within 4.2 Å of the defect's axis, or else only where no other was found. A landing is the lowest such one that an atom dropped from that side relaxed into, which can lie within the sheet, or at which the proposed paths stopped at over 0.5 Å from the middle on that side, if the way from there has the same top. A barrier is the path's top over that landing, so it leaves out the energy to get away again afterwards. The binding energy is the free atom's and the empty sheet's, less that of the deepest minimum that counts, which needn't lie on the path. A height is over the sheet's middle plane, as that lies about the atom. The solid metal is hcp Co.", "empty_sheet": {"cell": "C60N6", "unstrained_lattice_constant_A": 2.455, "faces_are_alike": true, "widest_straight_channel_radius_to_the_nuclei_A": 2.84, "buckling_A": 0.01, "cell_moment_muB": {"r²SCAN+rVV10": 0.0, "HSE06+rVV10": 0.0, "rev-vdW-DF2": 0.0, "RPBE": 0.0}, "work_function_of_the_upper_face_eV": 4.77, "about": "This is the lowest form that was found from starts near the plain cut. One whose atoms have hopped to other sites could be lower.", "largest_move_as_the_opening_relaxed_A": 0.07}, "free_atom_moment_muB": {"r²SCAN+rVV10": 3.0, "HSE06+rVV10": 3.0, "rev-vdW-DF2": 3.0, "RPBE": 3.0}, "outcome": "From above the atom relaxes as far as it does from below, so no barrier was found on the way in. What holds it back is the depth of its minimum. In r²SCAN+rVV10 the opening holds the atom 3.6 eV more tightly than the perfect sheet does, so getting away costs more than passing.", "energies": {"barrier_from_above_eV": {"r²SCAN+rVV10": 0.0}, "binding_energy_eV": {"r²SCAN+rVV10": 4.4, "HSE06+rVV10": 3.85, "rev-vdW-DF2": 4.3, "RPBE": 3.65}, "deepest_minimum_over_the_solid_metal_eV": {"r²SCAN+rVV10": 0.5}, "deepest_minimum_over_an_adatom_on_the_perfect_sheet_eV": {"r²SCAN+rVV10": -3.57, "HSE06+rVV10": -3.58, "rev-vdW-DF2": -3.52, "RPBE": -3.51}}, "agreement": {"binding_energy": "The 4 functionals span 0.75 eV (17% of r²SCAN+rVV10's value), and agree on the sign."}, "landing_from_above": {"height_A": -0.0, "nearest_neighbours_A": {"N": [2.0, 2.0]}, "guest_hirshfeld_moment_muB": 2.3, "guest_bader_charge_e": 1.0, "largest_move_of_a_sheet_atom_A": 0.05, "cell_moment_muB": {"r²SCAN+rVV10": 2.99, "HSE06+rVV10": 3.0, "rev-vdW-DF2": 1.98, "RPBE": 2.0}, "about_the_moments": "On the finer k-mesh r²SCAN+rVV10 gives the cell 2.58 μB, so these moments, and the splitting of any levels, come partly from the coarser one.", "work_function_of_the_upper_face_eV": 4.01}, "structures": {"about": "Cartesian positions in Å, from r²SCAN+rVV10, of the guest and of 24 of the sheet's atoms about its way.", "cell": [[14.728, 0.0, 0.0], [-7.364, 12.755, 0.0], [0.0, 0.0, 14.0]], "empty": ["C -1.16 3.50 0.00", "N 0.00 2.84 0.00", "C -1.22 4.94 0.00", "C 2.45 -2.76 0.00", "N 2.46 -1.42 0.00", "N 2.46 1.42 -0.01", "C 3.62 0.74 -0.01", "C 1.16 3.50 -0.01", "C 2.45 2.76 -0.01", "C 1.22 4.94 0.00", "C 3.62 -0.74 -0.01", "C 4.89 -1.41 -0.01", "C 4.89 1.41 -0.01", "C 3.67 3.53 -0.01", "C -3.62 0.74 0.01", "C -2.45 -2.76 0.01", "C -1.16 -3.50 0.01", "C -3.62 -0.74 0.01", "N -2.46 -1.42 0.01", "N -2.46 1.42 0.00", "C -3.66 3.53 0.00", "C -2.45 2.76 0.00", "N 0.00 -2.84 0.00", "C 1.16 -3.50 0.00"], "landing_from_above": ["Co 0.50 0.87 0.00", "C -1.17 3.48 0.00", "N 0.03 2.81 0.00", "C -1.21 4.92 0.00", "C 2.44 -2.76 0.00", "N 2.44 -1.41 0.00", "N 2.42 1.42 0.00", "C 3.60 0.73 0.00", "C 1.21 3.53 0.00", "C 2.45 2.81 0.00", "C 1.23 4.94 0.00", "C 3.61 -0.73 0.00", "C 4.88 -1.41 0.00", "C 4.87 1.41 0.00", "C 3.67 3.54 0.00", "C -3.61 0.73 0.00", "C -2.45 -2.76 0.00", "C -1.17 -3.50 0.00", "C -3.61 -0.75 0.00", "N -2.45 -1.42 0.00", "N -2.44 1.41 0.00", "C -3.66 3.52 0.00", "C -2.44 2.76 0.00", "N 0.00 -2.84 0.00", "C 1.16 -3.50 0.00"]}, "run_times": ["relaxation with r²SCAN+rVV10 in our DFT code (2 atoms): 4 s on 8 vCPUs (AMD EPYC).", "starting structures, relaxed by the learned potential PET-MAD-S 1.6 (66 atoms): 56 s on 4 vCPUs (AMD EPYC).", "r²SCAN+rVV10 relaxations in our DFT code, with searches for lower electronic states, 8 runs (66 to 67 atoms): 69 to 701 s each on 16 vCPUs (AMD EPYC).", "a search for resting places and paths, by the learned potential PET-MAD-S 1.6 (67 atoms): 119 s on 8 vCPUs (AMD EPYC).", "single points in our DFT code, with searches for lower electronic states, by r²SCAN+rVV10, rev-vdW-DF2, RPBE, 4 runs (1 to 67 atoms): 174 to 1,563 s each on 16 vCPUs (AMD EPYC, Intel Xeon).", "HSE06+rVV10 single point in our DFT code, started from r²SCAN+rVV10's, with searches for lower electronic states, 3 runs (1 to 67 atoms): 32 to 59 s each on one H200.", "r²SCAN+rVV10 relaxation of the solid metal in our DFT code (2 atoms): 12 s on 8 vCPUs (AMD EPYC)."]}